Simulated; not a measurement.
{"formula": "NaVF4", "space_group": "P2_1/c", "property": "magnetic ground state among collinear orders", "method": {"name": "r²SCAN+U (U = 1 eV on V)", "program": "dft", "known_error": "On oxides and halides with a U in our tests, it told rightly whether a magnet has a net moment or is an antiferromagnet in 158 of 184, missed measured ordered moments by 0.3 μB on average, and gave an order to 10 of 11 that really have none."}, "notes": ["The moments are spins alone, and a site's is that within a sphere whose radius is about 0.4 of its atom's shortest bond.", "In our tests on five chlorides and bromides, the gap in r²SCAN with a U was up to 1.5 eV too narrow. We have tested no fluoride, whose gap may be several eV too narrow."], "caution": "Some of these results are doubtful; see the notes after them.", "values": {"magnetic_order": "antiferromagnetic", "kind_of_order_is_decided_in_this_method": true, "net_moment_μB_per_formula_unit": 0.0, "site_moments_μB": {"V": [1.49, -1.49]}, "list_of_orders": [{"order": "spins opposed in none of the V–V pairs at 3.75 Å, all at 3.78 Å, all at 5.08 Å, all at 5.96 Å and none at 6.01 Å", "energy_meV_per_magnetic_atom": -4.4}, {"order": "the ground state's order (spins opposed in none of the V–V pairs at 3.75 Å, all at 3.78 Å, all at 5.08 Å, none at 5.96 Å and all at 6.01 Å)", "energy_meV_per_magnetic_atom": -4.4}, {"order": "spins opposed in all of the V–V pairs at 3.75 Å, all at 3.78 Å, none at 5.08 Å, none at 5.96 Å and all at 6.01 Å", "energy_meV_per_magnetic_atom": -2.4}, {"order": "spins opposed in all of the V–V pairs at 3.75 Å, all at 3.78 Å, none at 5.08 Å, all at 5.96 Å and none at 6.01 Å", "energy_meV_per_magnetic_atom": -2.3}, {"order": "parallel spins", "energy_meV_per_magnetic_atom": 0}]}, "structure": {"cell": {"a": 7.833, "b": 5.286, "c": 7.55, "beta": 100.89}, "sites": [["Na", "4e", 0.1418, 0.2162, 0.3837], ["V", "4e", 0.3281, 0.7421, 0.1978], ["F", "4e", 0.1251, 0.5457, 0.1888], ["F", "4e", 0.1935, 0.0247, 0.1178], ["F", "4e", 0.3271, 0.6275, 0.9464], ["F", "4e", 0.4569, 0.0665, 0.7967]], "relaxed_in": "r²SCAN+U (U = 1 eV on V)", "starting_structure": "a calculated one from the Materials Project"}, "ground_state": {"method": "r²SCAN+U", "program": "dft", "energy_above_hull_meV_per_atom": 0}, "notes_on_the_results": {"notes": ["By their coarse meshes of k-points, the list's energies can be several meV off.", "Spins are parallel out to 3.75 Å, and opposed in all of the V–V pairs at 3.78 Å and in all at 5.08 Å. The spins form alternating (111) layers, 1.9 Å apart. The pairs that F bridges at over 140° are V–F–V at 3.75 Å (144°), all parallel; and V–F–V at 3.78 Å (142°), all opposed.", "This is the lowest state found from 14 collinear starts. The list's distances and energies, per V, are from rougher runs with fewer k-points, on the structure relaxed from parallel spins. With the full k-points, and relaxed only where that promised a gain, this state lies 4.2 meV per V below parallel spins. The list leaves out further states, from −1.4 up.", "The electrons with a U may settle in several states, and this is the lowest that a search found in this cell."]}}